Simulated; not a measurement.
{"formula": "Pt4B3", "space_group": "C2/c", "property": "relaxed structure and formation energy", "method": {"name": "r²SCAN", "program": "our DFT code", "known_error": "On alloys and other crystals with few anions or none in our tests, it missed measured formation enthalpies by 0.05 eV per atom and volumes by 1.5% on average. Its competing phases and elements may have used one too. Put on one zero, their energies agreed within 0.13 meV per atom in nine of ten, but about one magnetic run in fifty ended in another state."}, "notes": ["A learned potential took the relaxation's first steps, and DFT finished it. No distortion of lower symmetry was looked for, except any that an order of spins or orbitals brings, so the crystal may be unstable against one.", "The values with spin–orbit coupling rest on a further run, with no atom moved. All the others leave it out. In our tests on six compounds, our DFT code and VASP differed by 0.01 eV per atom on average in the coupling's effect on the formation energy.", "The hull is built from a list of measured and predicted phases of these elements, in the same method. Most of those were relaxed by a learned potential and then loosely by DFT, which in a few left the potential's cell as it was.", "In our tests the cohesive energies of 22 transition metals missed by 0.4 eV per atom on average, and a compound carries its elements' errors in proportion.", "The states at the Fermi level are averaged over about 0.1 eV.", "A label such as Pt1 counts that element's sites, in the structure's order.", "The formation energy is relative to fcc Pt and α-rhombohedral B."], "structure": {"cell": {"a": 9.61, "b": 5.443, "c": 6.741, "beta": 90.7}, "sites": [["Pt", "8f", 0.0223, 0.2488, 0.0342], ["Pt", "8f", 0.221, 0.3937, 0.711], ["B", "4e", 0, 0.5571, 0.25], ["B", "8f", 0.1622, 0.048, 0.5517]], "relaxed_in": "r²SCAN", "before_relaxation": {"source": "a calculated one from the Open Quantum Materials Database", "space_group": "C2/c", "cell": {"a": 9.622, "b": 5.479, "c": 6.786, "beta": 90.44}, "sites": [["Pt", "8f", 0.0221, 0.2493, 0.0347], ["Pt", "8f", 0.2218, 0.3917, 0.7116], ["B", "4e", 0, 0.5591, 0.25], ["B", "8f", 0.1622, 0.0479, 0.5514]]}}, "values": {"formation_energy_eV_per_atom": -0.182, "energy_above_hull_meV_per_atom": 63, "cohesive_energy_eV_per_atom": 6.08, "band_gap_eV": 0.0, "states_at_fermi_level_per_eV_per_atom": 0.25, "unenhanced_sommerfeld_coefficient_mJ_per_K2_per_mol_of_atoms": 0.59, "density_g_per_cm3": 15.31, "volume_Å3_per_atom": 12.59, "magnetic_order": "none", "formation_energy_with_spin_orbit_eV_per_atom": -0.152, "band_gap_with_spin_orbit_eV": 0.0, "states_at_fermi_level_with_spin_orbit_per_eV_per_atom": 0.26, "dimensions_of_bonding": 3, "is_polar": false, "nearest_neighbours_Å": {"Pt–B": 2.1}, "neighbours": {"Pt1": "4 B at 2.10 to 2.23 Å and 7 Pt at 2.78 to 3.09 Å", "Pt2": "4 B at 2.12 to 2.24 Å and 6 Pt at 2.83 to 3.09 Å", "B1": "6 Pt (2 at 2.16, 2 at 2.20 and 2 at 2.23 Å)", "B2": "5 Pt at 2.10 to 2.24 Å"}, "lowest_mixture_of_other_formulas": [{"formula": "Pt2B", "space_group": "Pnnm", "share_of_atoms": 0.857, "formation_energy_eV_per_atom": -0.285, "structure_is_by_analogy": true}, {"formula": "B", "share_of_atoms": 0.143}], "energy_above_that_mixture_meV_per_atom": 63}, "notes_on_the_results": {"notes": ["Another structure of this formula, one built by analogy with a form of Ni₄B₃, in space group C2/c too but with its atoms arranged differently, lies 99 meV per atom above the crystal.", "No lower state came from starting with parallel spins.", "Its electrons could fill whole bands, but these overlap the next by at least 1.62 eV."]}, "run_times": {"relaxation_and_ground_state": ["The learned potential PET-MAD, first guess at the structure, which DFT may not use (14 atoms): 10 s on 4 vCPUs (Intel Xeon).", "Our DFT code, r²SCAN single point (14 atoms, 60 k-points, spin-polarised): 18 s on 4 vCPUs (AMD EPYC).", "Our DFT code, r²SCAN single point, 4 runs (14 atoms): from 6 s (240 k-points, light settings) to 13 s (486 k-points) on 16 vCPUs (AMD EPYC), summing to 38 s.", "Our DFT code, r²SCAN relaxation, 2 runs (14 atoms): 21 s (240 k-points, 8 steps) and 24 s (486 k-points, 6 steps) on 16 vCPUs (AMD EPYC).", "Our DFT code, r²SCAN single point with band energies (14 atoms, 245 k-points, bands at 320 k-points): 20 s on 16 vCPUs (AMD EPYC).", "Our DFT code, r²SCAN single point with density of states (14 atoms, 135 k-points, 1,080-point k-mesh for the density of states): 13 s on 16 vCPUs (AMD EPYC).", "Our DFT code, r²SCAN+SOC single point with density of states (14 atoms, 135 k-points, 1,080-point k-mesh for the density of states): 57 s on 16 vCPUs (AMD EPYC).", "Together these used 48 vCPU-minutes."]}}